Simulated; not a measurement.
{"property": "core-level binding energies and their shifts (XPS)", "surface": "bare α-Al₂O₃(0001)", "species": "SiH2I2 (diiodosilane), after a reaction on the surface. It is split into SiH (bonded to the surface's O), H (bonded to the surface's Al) and 2 × I (bonded to the surface's Al). Within the adsorbate 1 Si–H and 2 I–Si bonds opened. Within the slab 3 Al–O bonds opened and 3 Al–O bonds formed.", "structure_from": "r²SCAN+rVV10 in our DFT code relaxed it, after a search with a learned potential. That search was for the whole adsorbate and met this product on the way, so other products may lie lower, and the barrier to it wasn't calculated. In that functional it lies at -5.33 eV from the clean slab and the free adsorbate.", "series": ["Core levels of the products of the adsorption of the disubstituted silanes, SiH2X2, on bare α-Al₂O₃(0001), changing the group X", "Core levels of the products of the adsorption of SiH2I2 on bare oxides, changing the oxide", "Core levels of the products of the adsorption of SiH2I2 on α-Al₂O₃(0001), changing how the surface is ended"], "slab": "The slab was cut from the bulk crystal, with 4 Al–O₃–Al layers, of which the lowest is held. Its back is bare and relaxed. Here its cell has 56 Al, 84 O, Si, 2 H and 2 I in all, on 1.37 nm², which makes 0.73 of the added species per nm².", "definition": "A binding energy is the energy that takes one electron out of that atom's core shell, with the other electrons relaxed and the nuclei held, as in the main line of an X-ray photoelectron spectrum (XPS). It counts from the clean face's vacuum level, with the substrate's own lines held where they are on the clean face, as spectra are aligned in practice. A measured spectrum counts from the sample's Fermi level, and so lies several eV lower, so it's the distances between the lines here, the substrate's included, that compare with one. A shift is this line less the other, so that a positive one is a higher binding energy. Its initial-state part is the change in the depth of the shell's Kohn–Sham level without a hole, and its final-state part is the rest, which is negative where the hole is better screened. Satellites, multiplets and vibrations are left out.", "method": "Plane-wave PAW DFT in VASP 6.6.1, in r²SCAN, HSE06 and PBEsol, all on that one structure, with a cutoff of 450 eV, real-space projectors, Gaussian smearing of 0.05 eV, the Γ point, and the Coulomb kernel cut off across the vacuum. The PAW files are Al_GW, O, Si_GW, H and I. Each energy is the difference of two self-consistent total energies, with and without the hole (ΔSCF). The hole is spherical and has no spin, and the rest of the core is frozen. The runs have no spin. The electron leaves the slab. Our own classical correction turns the thin slab, with a hole in every cell, into a thick solid with one hole. It treats the hole as a charge in a layered dielectric (after Komsa and Pasquarello, Phys. Rev. Lett. 110, 095505, 2013), whose permittivity is the slab's own answer to a field in r²SCAN. With a hole the bands' fillings are held, with few or no empty bands, so VASP's warnings of too few bands and of their order are expected. The energy is minimised until a step gains under 3 meV, or for at most 16 steps (twice, if those still gain over 30), in PBEsol from the ground state's orbitals, and then in each other functional from the last one's. That aims at the state which grows out of the ground state, though where the hole pulls an empty level down, electrons can drift into it. Charges are Bader's, from critic2, and count the hole's own. They're only a rough guide to a shift, since a hole makes its atom's basin swell, and the border between two atoms of one element moves easily. So a species' gain of Bader electrons overstates what the hole draws from the slab, most of all where its atom is bonded to the surface. A bond here is a distance within about 0.4 Å of the sum of two covalent radii. For H that is 0.3 Å, so a line's fragment may be named without an H that bridges to the surface.", "scale": "The calculation gives only differences, so each functional is made to match one measured line of each element, which no shift depends on: Si 2p3/2 at 107.1 eV in SiH4 gas (our estimate from the 107.3 eV that Ozaki et al., 2016 give for Si 2p, which we take for the doublet's centre); I 3d5/2 at 627.56 eV in HI gas (as given by Beach, 1985); O 1s at 539.9 eV in H2O gas (as given by Ozaki et al., 2016); Al 2p3/2 at 72.7 eV from the Fermi level in aluminium (as given by Preobrajenski et al., 2021), with HSE06 made to match r²SCAN on AlCl3 gas instead. ", "known_errors": "Our lab check was on OH, water and small molecules on oxides, half of them on TiO₂. r²SCAN missed 14 measured shifts between two lines of one element in one sample by 0.30 eV on average, or 11% of their mean size (HSE06 by 0.31 eV and PBEsol by 0.29 eV), and by 1.1 at most, and had the right sign in 14 of the 14 of 0.2 eV or more. It missed 4 distances between lines of unlike elements by 0.34 eV on average, or 0.16% (HSE06 by 0.26 eV and PBEsol by 0.53 eV), and by 0.5 at most. That met our own marks. It had no case like this one, with such a species on this sort of substrate, so these values' errors may be larger. The scale of Al is set in a metallic crystal, and carries over to other materials less well. On such scales r²SCAN's binding energies of gases were off from measurements by -0.1 to +0.1 eV for Sn, -1.2 to -0.3 eV for Ti, -1.1 to -0.3 eV for Cr, +0.3 to +0.4 eV for Fe and +0.2 to +0.9 eV for Co (at most 0.3%), and no other element was tested. A distance between such a line and another element's has that error too, and shifts between like compounds should be surer. On the molecules by which we chose the PAW files, r²SCAN's shifts differed on average from those of all-electron PySCF, whose whole core relaxes, by 0.18 eV for Si (7%; 6 molecules; 0.11 eV in the final-state part alone), 0.05 eV for I (1%; 3 molecules; 0.32 eV in the final-state part alone), 0.03 eV for O (2%; 8 molecules; 0.05 eV in the final-state part alone) and 0.15 eV for Al (6%; 6 molecules; 0.09 eV in the final-state part alone). In tests on a few insulators and semiconductors, a line moved by 0.03 eV on average and 0.16 at most with the holes twice as far apart, at the same coverage (21 holes, in PBEsol); by 0.03 eV on average and 0.10 at most with a thicker slab (9 holes, in PBEsol); by 0.01 eV on average and 0.08 at most with a finer k-mesh (15 holes, in PBEsol); by 0.03 eV on average and 0.13 at most with a cutoff of 600 eV and exact projectors (9 holes, in r²SCAN). Between our thin slabs of one compound, the distance of the substrate's own lines from each other varies by up to about 0.4 eV (0.7 in SrTiO₃). No shift of a surface species from a free molecule was checked against measurements, and such a one also has the error of the face's vacuum level. The lines are for this coverage, and include the field of the species in the other cells. In three PBEsol tests outside metals, a quarter of the coverage moved a line by 0.14 to 0.37 eV, or 14 to 27% of the species' change to the vacuum level. A line also depends on its structure: bonds 0.02 Å shorter moved one molecule's Hf 4f by 0.22 eV.", "not_calculated": "The lines of 1 further sort of atom in or beside the species.", "substrate": {"about": "Its own lines are of a hole on one atom near the clean slab's middle, which is only 3 Å under its outermost atoms, moved by their initial-state shifts to the mean of that element's atoms there.", "binding_energy_eV": {"Al 2p3/2": {"r²SCAN": 78.69, "HSE06": 78.57, "PBEsol": 78.47}, "O 1s": {"r²SCAN": 535.34, "HSE06": 535.24, "PBEsol": 535.46}}, "electronic_permittivity_in_the_slab's_middle_in_r²SCAN": 3.2, "change_of_the_vacuum_level_from_the_clean_face's_in_r²SCAN_eV": 1.73}, "lines": [{"line": "Si 2p3/2", "atom": "Si1", "which_is": "Si in SiH, bonded to H, and to 3 O of the surface", "atoms_like_it_with_itself": 1, "bond_lengths_ang": {"H": [1.46], "surface O": [1.64, 1.65, 1.65]}, "height_over_the_clean_face's_outermost_heavy_atom_ang": 0.8, "binding_energy_eV": {"r²SCAN": 106.66, "HSE06": 106.67, "PBEsol": 106.53}, "shifts": [{"from": "free SiH2I2's Si bonded to 2 H and 2 I", "eV": {"r²SCAN": -1.37, "HSE06": -1.41, "PBEsol": -1.44}, "initial-state_part_in_r²SCAN_eV": -1.19, "final-state_part_in_r²SCAN_eV": -0.18}], "in_r²SCAN": {"bader_charge_without_and_with_the_hole_e": [3.06, 2.9], "species'_gain_of_bader_electrons_with_the_hole": 0.52, "correction_for_the_hole's_images_already_included_eV": 2.36}}, {"line": "I 3d5/2", "atom": "I2", "which_is": "I, bonded to Al of the surface", "atoms_like_it_with_itself": 2, "bond_lengths_ang": {"surface Al": [2.5]}, "height_over_the_clean_face's_outermost_heavy_atom_ang": 3.1, "binding_energy_eV": {"r²SCAN": 623.64, "HSE06": 623.65, "PBEsol": 623.75}, "shifts": [{"from": "free SiH2I2's I bonded to Si", "eV": {"r²SCAN": -3.0, "HSE06": -3.0, "PBEsol": -2.9}, "initial-state_part_in_r²SCAN_eV": -2.29, "final-state_part_in_r²SCAN_eV": -0.71}], "in_r²SCAN": {"bader_charge_without_and_with_the_hole_e": [-0.76, 0.07], "species'_gain_of_bader_electrons_with_the_hole": 0.16, "correction_for_the_hole's_images_already_included_eV": 2.55}}, {"line": "O 1s", "atom": "O3", "which_is": "surface O bonded to 2 Al, and to Si of the species", "atoms_like_it_with_itself": 3, "bond_lengths_ang": {"Al": [1.86, 1.89], "species Si": [1.65]}, "height_over_the_clean_face's_outermost_heavy_atom_ang": 0.2, "binding_energy_eV": {"r²SCAN": 536.55, "HSE06": 536.46, "PBEsol": 536.59}, "shifts": [{"from": "the substrate's own line", "eV": {"r²SCAN": 1.21, "HSE06": 1.23, "PBEsol": 1.13}, "initial-state_part_in_r²SCAN_eV": 0.91, "final-state_part_in_r²SCAN_eV": 0.3}], "in_r²SCAN": {"bader_charge_without_and_with_the_hole_e": [-1.67, -0.96], "range_of_the_like_atoms'_initial-state_shifts_from_this_one_eV": [-0.17, 0.02], "correction_for_the_hole's_images_already_included_eV": 2.31}}, {"line": "Al 2p3/2", "atom": "Al4", "which_is": "surface Al bonded to 3 O, and to I of the species", "atoms_like_it_with_itself": 2, "bond_lengths_ang": {"O": [1.72, 1.74, 1.86], "species I": [2.5]}, "height_over_the_clean_face's_outermost_heavy_atom_ang": 0.6, "binding_energy_eV": {"r²SCAN": 78.22, "HSE06": 78.16, "PBEsol": 78.11}, "shifts": [{"from": "the substrate's own line", "eV": {"r²SCAN": -0.48, "HSE06": -0.42, "PBEsol": -0.36}, "initial-state_part_in_r²SCAN_eV": -0.5, "final-state_part_in_r²SCAN_eV": 0.02}], "in_r²SCAN": {"bader_charge_without_and_with_the_hole_e": [2.42, 2.57], "correction_for_the_hole's_images_already_included_eV": 2.38}}, {"line": "Al 2p3/2", "atom": "Al5", "which_is": "surface Al bonded to H and 3 O", "atoms_like_it_with_itself": 1, "bond_lengths_ang": {"H": [1.58], "O": [1.73, 1.76, 1.89]}, "height_over_the_clean_face's_outermost_heavy_atom_ang": 0.7, "binding_energy_eV": {"r²SCAN": 77.72, "HSE06": 77.65, "PBEsol": 77.66}, "shifts": [{"from": "the substrate's own line", "eV": {"r²SCAN": -0.97, "HSE06": -0.92, "PBEsol": -0.81}, "initial-state_part_in_r²SCAN_eV": -1.34, "final-state_part_in_r²SCAN_eV": 0.37}], "in_r²SCAN": {"bader_charge_without_and_with_the_hole_e": [2.41, 2.74], "correction_for_the_hole's_images_already_included_eV": 2.31}}, {"line": "O 1s", "atom": "O6", "which_is": "surface O bonded to 5 Al", "atoms_like_it_with_itself": 3, "bond_lengths_ang": {"Al": [1.95, 1.97, 2.02, 2.06, 2.11]}, "height_over_the_clean_face's_outermost_heavy_atom_ang": -4.4, "binding_energy_eV": {"r²SCAN": 536.09, "HSE06": 535.99, "PBEsol": 536.18}, "shifts": [{"from": "the substrate's own line", "eV": {"r²SCAN": 0.76, "HSE06": 0.76, "PBEsol": 0.72}, "initial-state_part_in_r²SCAN_eV": 0.94, "final-state_part_in_r²SCAN_eV": -0.18}], "in_r²SCAN": {"bader_charge_without_and_with_the_hole_e": [-1.71, -1.0], "correction_for_the_hole's_images_already_included_eV": 2.09}}], "agreement_of_the_functionals": {"shifts_whose_sign_they_agree_on": 6, "shifts_whose_sign_they_disagree_on": 0, "their_mean_span": "0.10 eV, or 7% of the shifts' mean size"}, "clean_face's_top_atoms'_binding_energies_in_r²SCAN_eV": ["Al bonded to 3 O, 0.0 Å deep: 79.04", "O bonded to 3 Al, 0.1 Å deep: 535.48", "Al bonded to 6 O, 1.0 Å deep: 78.19", "Al bonded to 6 O, 1.3 Å deep: 78.65"], "structure": {"about": "In Å, with z along the outward normal. The atoms with lines are numbered, and the rest of the species and the slab's nearest atoms follow.", "cell_ang": [[12.576, 0.0, 0.0], [-6.288, 10.891, 0.0], [0.0, 0.0, 20.0]], "atoms": ["Si1 0.00 0.00 0.00", "I2 3.11 0.92 2.29", "O3 1.47 -0.45 -0.60", "Al4 2.91 0.65 -0.19", "Al5 -0.89 -2.82 -0.14", "O6 1.47 -0.44 -5.22", "H -0.01 -0.04 1.46", "I -2.34 2.26 2.29", "H -0.81 -2.89 1.43", "O -1.12 -1.02 -0.63", "O -0.32 1.50 -0.59", "O 4.26 -0.04 -1.00", "O -2.16 -3.65 -0.99", "O 2.40 2.09 -1.03", "O 0.61 -3.10 -1.02", "Al 1.72 -1.93 -1.75", "Al 1.83 -2.15 -4.36", "Al 0.01 0.01 -6.46", "Al 0.01 0.01 -3.90", "Al 2.70 0.53 -6.57", "Al 2.79 0.55 -3.91", "Al -2.00 2.20 -0.18", "O 0.40 -1.58 -3.17", "O 2.41 1.98 -5.31", "O 1.19 1.15 -3.17", "O 1.18 0.94 -7.43", "O -1.11 -1.03 -5.23", "O -0.33 1.50 -5.22", "O 4.07 0.04 -5.28", "O 2.86 -1.07 -3.06", "O 3.28 -2.45 -0.95", "O 0.23 -1.48 -7.43"]}, "run_times": ["the ground state of a slab in VASP, in PBEsol and then r²SCAN and then HSE06, with its answer to a field (145 atoms): 1,882 s on 16 vCPUs (AMD EPYC).", "a core hole of a slab in VASP, in PBEsol and then r²SCAN and then HSE06, 6 runs (145 atoms): 872 to 1,102 s each on 16 vCPUs (AMD EPYC, Intel Xeon)."]}